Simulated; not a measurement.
{"material": "amorphous SiO₂/largely crystalline HfO₂ with an oxide layer of 50% La and 50% Li", "family": "dipole layers between amorphous silica and largely crystalline hafnia", "design": {"dopant": "La", "codopant": "Li", "share": 50}, "added_cations_1e14_per_cm2": {"La": 3.63, "Li": 3.63}, "method": "Learned potentials made this structure. NEP89 quenched the two films, and PET-MAD relaxed them, and then, with every mass set to 25 u, melted the middle of the stack at 5000 K, held it at 3200 K for 4.5 ps, cooled it to 1400 K in 9 ps and then to 100 K, and relaxed it. r²SCAN at 500 eV (PAW, Γ point, dipole correction) then relaxed it for up to 12 steps, towards 0.12 eV/Å. Atoms tagged 0 stayed where the potentials put them, and those tagged 2 moved as one body. The undoped stacks' and crystalline oxides' values were calculated beforehand in the DFT code, with the same PAW files. A threshold shift is the vacuum step of a blank, which is the same stack with a layer of HfO₂, less this stack's.", "check_against_measurements": "This method missed its check: for six elements, differences between mean shifts were 0.32 V off, where 0.25 was allowed and predicting no change gives 0.44. That supports a large change's direction, and not its size. The other quantities are unchecked. No measured shift was compared for Li.", "limits": "There is no silicon channel, gate metal or fixed charge, and the layer was put at the interface by hand. The potentials have no explicit long-range electrostatics. PET-MAD's energies favour large dipoles more than r²SCAN's do, so it probably exaggerates differences between layers. The slab's free faces can set its gap. The melt's height is fixed by an assumed volume for each oxide, which the added thickness mostly repeats.", "note": "This is one small glass. Its step scatters from glass to glass by 0.6 to 1.2 V, depending on the layer, so only the mean of many is a prediction. A state's shares are as the DFT code divides it among the atoms, and another division would give other shares.", "zero_of_the_shifts": "The blank only adds HfO₂ to HfO₂, which should shift nothing, yet its vacuum step lies 0.26 ± 0.05 V from that of the stack with no layer, for an unknown cause. So the zero of these shifts is unsure by about that much, and those from the blank were mostly more negative than the measured ones.", "threshold_shift_of_all_cells_V": {"mean": -0.989, "standard_error": 0.079, "cells": 128, "mean_from_the_stack_with_no_layer": -0.724}, "r2SCAN": {"vacuum_step_hafnia_less_silica_eV": -0.553, "slab_gap_eV": 4.381, "highest_filled_state_shares": {"O": 0.94, "Si": 0.0, "Hf": 0.03, "La": 0.03, "Li": 0.01}, "lowest_empty_state_shares": {"O": 0.39, "Si": 0.0, "Hf": 0.61, "La": 0.0, "Li": 0.0}, "threshold_shift_V": -1.375, "largest_force_left_eV_per_angstrom": 0.088, "dopants": {"La": {"effective_coordination_number": 4.92, "oxygen_bond_angstrom": 2.394, "share_of_its_oxygens_on_Si": 0.53, "share_of_its_oxygens_on_Hf": 0.47}, "Li": {"effective_coordination_number": 3.43, "oxygen_bond_angstrom": 1.988, "share_of_its_oxygens_on_Si": 0.36, "share_of_its_oxygens_on_Hf": 0.79}}, "Si_O_Si_bridges": 44, "oxygens_on_one_Si": 9, "O_O_bonds": 0}, "structure_from_the_learned_potentials": {"cell_angstrom": [10.5, 10.5, 28.0], "elements": "O O O O Si O O Si Si Si O O Si O O O O Si Si O O O O O Si Si O Si O O O O O Si Si Si O Si Si Si Si O O O O O O Si O O O O O O O O O O Si Si Si O O Si O O Si O O O Si O O O O O Hf O O Hf O O O O Hf O O O O O O O Hf O Hf O Hf O O Hf O O Hf Hf Hf Hf O Hf Hf O O Hf O O Hf O O O O O O Hf Hf O Hf O O O O O Hf Hf Hf O O Hf O Hf O O Hf O O O O O La Li La O La O O La Li O O Li Li O", "tags": "1011010000011000100100010110010101111111100011011001010111101110100100012111122221221221111122111222111211122112121221212111211212122222122112221111111111111111", "positions_angstrom": [[0.682, 8.094, 9.683], [8.428, 9.501, 7.218], [1.157, 2.573, 9.481], [9.02, 9.714, 17.47], [6.46, 1.243, 5.741], [0.218, 6.315, 18.116], [7.334, 5.438, 5.458], [0.918, 10.482, 6.256], [5.293, 10.36, 7.986], [8.407, 6.592, 5.917], [3.147, 2.494, 5.824], [10.393, 6.144, 12.755], [8.315, 7.023, 10.46], [2.041, 4.934, 5.795], [6.105, 4.55, 7.708], [6.341, 0.931, 7.334], [5.356, 0.109, 9.594], [0.314, 2.493, 8.068], [7.405, 8.448, 7.913], [2.119, 10.143, 9.955], [0.814, 1.424, 6.978], [8.409, 8.034, 5.086], [5.873, 8.886, 7.525], [4.957, 5.024, 10.109], [0.693, 5.272, 6.662], [6.043, 1.775, 10.224], [5.509, 1.47, 11.762], [3.574, 0.929, 5.87], [9.287, 2.164, 8.461], [5.03, 2.561, 9.19], [3.861, 0.274, 7.345], [3.706, 10.35, 12.353], [2.281, 0.068, 5.358], [0.843, 9.578, 9.094], [7.281, 1.182, 14.282], [1.136, 5.294, 12.139], [6.86, 3.258, 10.653], [0.586, 6.518, 9.392], [9.062, 1.228, 9.768], [6.375, 4.299, 14.154], [2.209, 10.313, 11.612], [7.872, 6.982, 7.409], [10.147, 10.115, 5.307], [5.003, 0.852, 5.072], [8.696, 7.98, 11.689], [9.506, 6.226, 9.66], [0.218, 3.897, 7.327], [4.563, 1.131, 13.06], [3.533, 2.822, 17.096], [9.927, 5.966, 5.891], [1.153, 6.205, 7.89], [7.259, 5.901, 10.916], [7.592, 0.254, 5.081], [1.576, 9.021, 12.32], [3.555, 4.084, 7.835], [7.521, 0.919, 10.058], [2.394, 5.422, 13.134], [5.71, 4.64, 12.668], [0.723, 2.4, 11.067], [6.264, 4.364, 6.076], [6.24, 4.663, 11.125], [9.993, 10.393, 9.522], [1.452, 5.853, 10.61], [4.898, 4.13, 8.749], [9.674, 1.967, 11.066], [6.743, 2.852, 5.627], [3.355, 4.049, 6.21], [0.828, 3.715, 11.98], [0.94, 9.397, 7.46], [4.732, 4.597, 5.521], [8.635, 9.6, 5.609], [7.533, 8.2, 9.525], [4.606, 9.573, 21.113], [2.871, 5.573, 16.937], [0.944, 4.117, 18.869], [6.175, 9.172, 17.281], [10.032, 4.396, 17.43], [7.375, 0.827, 22.873], [2.077, 9.572, 20.907], [0.835, 2.574, 22.495], [7.375, 7.83, 22.884], [8.388, 7.896, 15.36], [7.375, 4.322, 22.879], [4.932, 4.328, 22.921], [4.591, 4.594, 17.331], [4.932, 7.822, 22.924], [4.611, 2.576, 21.108], [3.365, 0.936, 19.29], [3.149, 9.87, 16.976], [6.123, 3.956, 18.554], [0.326, 7.53, 15.433], [10.416, 4.803, 15.453], [6.08, 2.574, 22.502], [9.854, 9.573, 21.116], [1.779, 8.975, 15.745], [0.468, 10.495, 15.413], [7.558, 2.52, 18.808], [4.933, 0.826, 22.924], [7.326, 6.082, 20.924], [6.079, 9.573, 22.505], [0.889, 0.774, 18.415], [8.215, 7.777, 19.073], [9.968, 0.982, 16.847], [0.83, 6.074, 22.498], [2.058, 2.488, 18.499], [2.269, 9.7, 18.744], [3.349, 8.089, 14.847], [3.492, 7.824, 21.393], [6.075, 6.075, 22.505], [3.465, 4.388, 19.237], [0.851, 2.69, 16.719], [8.739, 7.826, 21.406], [7.547, 5.402, 14.362], [7.325, 9.575, 20.92], [7.281, 5.907, 18.729], [4.609, 6.076, 21.105], [10.187, 4.328, 22.926], [8.171, 0.838, 15.58], [2.128, 7.827, 22.871], [8.636, 0.869, 19.334], [9.855, 6.078, 21.112], [2.087, 5.99, 18.758], [7.388, 9.79, 18.685], [5.696, 8.035, 13.155], [3.495, 4.325, 21.39], [8.608, 4.374, 19.272], [8.041, 0.314, 13.134], [2.082, 2.576, 20.907], [5.688, 6.338, 17.614], [2.128, 4.321, 22.864], [9.394, 6.225, 14.536], [3.497, 0.824, 21.39], [8.743, 4.326, 21.405], [10.188, 0.826, 22.924], [9.858, 2.578, 21.112], [0.834, 9.572, 22.497], [3.021, 7.796, 19.261], [8.745, 0.825, 21.402], [2.128, 0.822, 22.861], [8.481, 5.898, 17.101], [9.607, 7.785, 17.176], [2.079, 6.08, 20.911], [10.186, 7.822, 22.928], [7.33, 2.58, 20.918], [1.586, 1.286, 11.847], [7.011, 2.795, 14.136], [6.797, 9.49, 11.79], [4.825, 2.176, 19.131], [5.977, 7.724, 15.575], [6.205, 1.055, 18.498], [2.358, 3.649, 14.999], [8.833, 2.719, 17.28], [3.626, 2.22, 13.722], [3.544, 7.522, 12.775], [9.068, 9.805, 14.655], [0.958, 8.674, 17.607], [5.212, 4.521, 15.308], [0.02, 8.078, 11.983], [4.895, 0.128, 17.257], [5.691, 0.544, 14.145]]}, "structure_after_r2SCAN": {"cell_angstrom": [10.5, 10.5, 28.0], "elements": "O O O O Si O O Si Si Si O O Si O O O O Si Si O O O O O Si Si O Si O O O O O Si Si Si O Si Si Si Si O O O O O O Si O O O O O O O O O O Si Si Si O O Si O O Si O O O Si O O O O O Hf O O Hf O O O O Hf O O O O O O O Hf O Hf O Hf O O Hf O O Hf Hf Hf Hf O Hf Hf O O Hf O O Hf O O O O O O Hf Hf O Hf O O O O O Hf Hf Hf O O Hf O Hf O O Hf O O O O O La Li La O La O O La Li O O Li Li O", "tags": "1011010000011000100100010110010101111111100011011001010111101110100100012111122221221221111122111222111211122112121221212111211212122222122112221111111111111111", "positions_angstrom": [[0.691, 8.082, 9.704], [8.428, 9.501, 7.218], [1.176, 2.545, 9.462], [9.249, 9.729, 17.097], [6.46, 1.243, 5.741], [0.389, 6.382, 17.708], [7.334, 5.438, 5.458], [0.918, 10.482, 6.256], [5.293, 10.36, 7.986], [8.407, 6.592, 5.917], [3.147, 2.494, 5.824], [10.429, 6.119, 12.498], [8.368, 7.009, 10.436], [2.041, 4.934, 5.795], [6.105, 4.55, 7.708], [6.341, 0.931, 7.334], [5.368, 0.099, 9.579], [0.314, 2.493, 8.068], [7.405, 8.448, 7.913], [2.153, 10.086, 9.946], [0.814, 1.424, 6.978], [8.409, 8.034, 5.086], [5.873, 8.886, 7.525], [4.975, 5.072, 10.056], [0.693, 5.272, 6.662], [6.08, 1.782, 10.148], [5.622, 1.481, 11.694], [3.574, 0.929, 5.87], [9.287, 2.164, 8.461], [4.993, 2.557, 9.185], [3.861, 0.274, 7.345], [3.795, 10.33, 12.2], [2.281, 0.068, 5.358], [0.854, 9.562, 9.096], [7.348, 1.13, 14.121], [1.195, 5.269, 11.999], [6.918, 3.271, 10.473], [0.601, 6.512, 9.372], [9.085, 1.229, 9.76], [6.452, 4.234, 13.916], [2.254, 10.307, 11.592], [7.872, 6.982, 7.409], [10.147, 10.115, 5.307], [5.003, 0.852, 5.072], [8.751, 7.954, 11.664], [9.528, 6.208, 9.605], [0.218, 3.897, 7.327], [4.652, 1.075, 12.938], [3.763, 2.844, 16.784], [9.927, 5.966, 5.891], [1.153, 6.205, 7.89], [7.305, 5.887, 10.832], [7.592, 0.254, 5.081], [1.626, 9.062, 12.396], [3.555, 4.084, 7.835], [7.541, 0.912, 9.969], [2.489, 5.444, 12.925], [5.708, 4.546, 12.486], [0.746, 2.373, 11.047], [6.264, 4.364, 6.076], [6.295, 4.656, 10.993], [10.018, 10.389, 9.527], [1.548, 5.787, 10.472], [4.898, 4.13, 8.749], [9.687, 1.975, 11.055], [6.743, 2.852, 5.627], [3.355, 4.049, 6.21], [0.908, 3.684, 11.946], [0.94, 9.397, 7.46], [4.732, 4.597, 5.521], [8.635, 9.6, 5.609], [7.577, 8.201, 9.511], [4.849, 9.636, 20.616], [3.038, 5.605, 16.495], [1.177, 4.197, 18.46], [6.254, 9.26, 16.934], [10.252, 4.439, 17.029], [7.618, 0.889, 22.375], [2.32, 9.634, 20.409], [1.078, 2.636, 21.998], [7.617, 7.892, 22.387], [8.418, 7.93, 15.032], [7.617, 4.384, 22.381], [5.174, 4.39, 22.424], [4.764, 4.661, 17.002], [5.174, 7.884, 22.426], [4.853, 2.638, 20.61], [3.603, 0.952, 18.799], [3.284, 9.983, 16.388], [6.34, 4.038, 18.144], [0.383, 7.636, 14.95], [10.627, 4.853, 15.067], [6.322, 2.636, 22.004], [10.096, 9.635, 20.618], [1.878, 9.05, 15.185], [0.536, 10.597, 15.021], [7.754, 2.592, 18.319], [5.176, 0.888, 22.426], [7.569, 6.144, 20.426], [6.321, 9.636, 22.007], [1.098, 0.786, 18.027], [8.401, 7.82, 18.592], [10.134, 1.035, 16.527], [1.072, 6.136, 22.0], [2.248, 2.513, 18.122], [2.516, 9.732, 18.199], [3.482, 8.028, 14.458], [3.734, 7.886, 20.895], [6.317, 6.137, 22.007], [3.676, 4.504, 18.804], [1.04, 2.725, 16.385], [8.982, 7.888, 20.909], [7.657, 5.293, 14.013], [7.567, 9.638, 20.422], [7.507, 5.96, 18.25], [4.851, 6.138, 20.607], [10.43, 4.39, 22.428], [8.197, 0.79, 15.429], [2.371, 7.889, 22.373], [8.877, 0.966, 18.81], [10.098, 6.14, 20.614], [2.261, 6.083, 18.294], [7.569, 9.868, 18.221], [5.747, 7.936, 12.793], [3.737, 4.387, 20.892], [8.842, 4.432, 18.79], [8.138, 0.323, 12.958], [2.324, 2.639, 20.409], [5.885, 6.395, 17.196], [2.371, 4.383, 22.366], [9.407, 6.222, 14.275], [3.739, 0.886, 20.892], [8.985, 4.388, 20.907], [10.431, 0.888, 22.427], [10.1, 2.64, 20.614], [1.076, 9.634, 21.999], [3.272, 7.856, 18.756], [8.988, 0.887, 20.904], [2.371, 0.884, 22.363], [8.703, 5.919, 16.603], [9.795, 7.845, 16.761], [2.321, 6.143, 20.414], [10.428, 7.884, 22.431], [7.573, 2.642, 20.42], [1.6, 1.256, 11.816], [7.032, 2.719, 13.957], [6.865, 9.509, 11.648], [5.016, 2.22, 18.598], [5.948, 7.832, 15.248], [6.412, 1.142, 18.037], [2.5, 3.721, 14.734], [9.02, 2.811, 16.788], [3.716, 2.156, 13.574], [3.637, 7.442, 12.386], [9.147, 9.797, 14.404], [1.192, 8.689, 17.089], [5.302, 4.509, 15.026], [0.068, 8.091, 12.003], [5.05, 0.287, 16.761], [5.776, 0.423, 13.996]]}, "run_times": ["melt and quench of 2 cells with the learned potential PET-MAD, 64 runs (160 atoms): 3,018 to 5,734 s each on 4 vCPUs (AMD EPYC, Intel Xeon).", "r²SCAN relaxation, 128 runs (160 atoms): 147 to 932 s each on 16 vCPUs (AMD EPYC, Intel Xeon).", "HSE06 single point, 4 runs (160 atoms): 391 to 880 s each on 16 vCPUs (AMD EPYC, Intel Xeon)."]}